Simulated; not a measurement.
{"formula": "Ag2CdSiTeS3", "space_group": "Cm", "property": "electronic permittivity and Born charges", "method": {"name": "HSE06 perturbation theory, with the ions held, on the structure from r²SCAN", "program": "dft", "known_error": "In our tests of HSE06 on 19 crystals without moments, the electronic permittivity was typically 2% from the measured one, and at worst 35% too low."}, "notes": ["Those differ slightly, which adds to the error of any difference between the runs, and can by itself fail a check.", "The indices and the reflectance, at normal incidence, hold well below the gap and above the vibrations, and the polarisability is by Clausius and Mossotti's relation. A single permittivity is a mean over directions, and the single index and the reflectance follow from the mean electronic permittivity. The principal indices are listed lowest first, and the birefringence is their spread.", "Tensors have x along a and y in the plane of a and b, and a Born tensor is that of the atom at its site's listed position, with a row for each direction of the field. An element's sites are numbered in the structure's order.", "The structure's stability wasn't tested in HSE06.", "The values leave out spin–orbit coupling.", "The remaining notes are on the crystal's structure and ground state.", "r²SCAN puts Cu's and Ag's filled d levels too high, so such a compound's gap is typically 0.6 to 1.1 eV too narrow, and can close."], "caution": "Some of these results are doubtful; see the notes after them.", "structure": {"cell": {"a": 8.236, "b": 7.94, "c": 7.135, "beta": 123.92}, "sites": [["Ag", "4b", 0, 0.2085, 0], ["Cd", "2a", 0.4714, 0, 0.4702], ["Si", "2a", 0.9532, 0, 0.4617], ["Te", "2a", 0.3198, 0, 0.7367], ["S", "2a", 0.8454, 0, 0.6725], ["S", "4b", 0.3625, 0.2832, 0.2453]], "relaxed_in": "r²SCAN", "starting_structure": "a calculated one from the Open Quantum Materials Database"}, "values": {"electronic_permittivity": 6.17, "refractive_index": 2.48, "principal_refractive_indices": [2.436, 2.478, 2.54], "birefringence": 0.104, "reflectance_below_the_gap": 0.182, "electronic_polarisability_Å3_per_formula_unit": 29.3, "electronic_permittivity_tensor": [[6.33, 0, 0.15], [0, 5.93, 0], [0.15, 0, 6.27]], "born_charges_e": [{"site": "Ag", "mean": 1.13, "tensor": [[1.1, 0.04, -0.03], [-0.01, 1.0, 0.06], [0.05, 0.04, 1.29]]}, {"site": "Cd", "mean": 2.36, "tensor": [[2.72, 0, -0.15], [0, 2.69, 0], [0.01, 0, 1.66]]}, {"site": "Si", "mean": 2.84, "tensor": [[2.86, 0, 0.13], [0, 2.85, 0], [-0.15, 0, 2.82]]}, {"site": "Te", "mean": -1.33, "tensor": [[-1.92, 0, -0.29], [0, -0.74, 0], [-0.29, 0, -1.34]]}, {"site": "S1", "mean": -2.0, "tensor": [[-2.96, 0, 0.58], [0, -1.27, 0], [0.43, 0, -1.78]]}, {"site": "S2", "mean": -2.06, "tensor": [[-1.45, -0.25, -0.11], [0.01, -2.77, -0.56], [-0.05, -0.52, -1.97]]}]}, "ground_state": {"method": "r²SCAN", "program": "dft", "energy_above_hull_meV_per_atom": 72, "magnetic_order": "none"}, "notes_on_the_results": {"notes": ["The field's k-mesh was a little too coarse. So HSE06's response is corrected by two thirds of the change that r²SCAN shows from that mesh to a converged one, since HSE06's electronic permittivity changed by about that share in our tests. Uncorrected, the mean electronic permittivity is 6.00.", "Where the gap without exact exchange is narrow or closed, as it is here, HSE06's electronic permittivity can be far off."]}, "run_times": {"this_property": ["HSE06 single point (8 atoms, 45 k-points): 18 s on 16 vCPUs (AMD EPYC).", "HSE06 DFPT permittivity and Born charges with their ground state (8 atoms, 45 k-points): 15 min on 16 vCPUs (AMD EPYC).", "r²SCAN DFPT permittivity and Born charges with their ground state (8 atoms, 45 k-points): 68 s on 16 vCPUs (AMD EPYC).", "r²SCAN DFPT permittivity and Born charges with their ground state (8 atoms, 128 k-points, 432-point k-mesh for the density and further k-points of its own for the field's response): 2.6 min on 16 vCPUs (Intel Xeon).", "Together these used 5.1 vCPU-hours."]}}